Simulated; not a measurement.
{"formula": "Ba2(C2O4)2·7H2O", "space_group": "C2/c", "property": "Bader charges", "method": {"name": "r²SCAN+rVV10, with Bader's analysis of the density", "program": "our DFT code", "known_error": "In our tests on over 100 crystals, our DFT code's and VASP's mean charges of an element differed by 0.01 e in the median, and by about 0.3 e at most, in perchlorates, where our DFT code's match a calculation with all the electrons."}, "notes": ["A Bader charge is not an oxidation state: in a salt it's usually smaller, and in an alloy it also counts how the atoms share the space.", "Our own script averages the atoms' charges, and gives any maximum of the density on a bond between two like atoms of a non-metal or metalloid to those atoms.", "The remaining notes are on the crystal's structure and ground state.", "The gap in r²SCAN+rVV10 is typically 20 to 30% too narrow, by our tests."], "structure": {"cell": {"a": 13.329, "b": 7.482, "c": 14.893, "beta": 113.34}, "sites": [["Ba", "8f", 0.179, 0.0591, 0.2798], ["H", "8f", 0.0185, 0.3833, 0.3058], ["H", "8f", 0.024, 0.0943, 0.415], ["H", "8f", 0.0273, 0.1101, 0.9066], ["H", "8f", 0.0625, 0.3441, 0.6858], ["H", "8f", 0.121, 0.3625, 0.7981], ["H", "8f", 0.1409, 0.1746, 0.5802], ["H", "8f", 0.2387, 0.0769, 0.5715], ["C", "8f", 0.0877, 0.3219, 0.0471], ["C", "8f", 0.1299, 0.4256, 0.9783], ["O", "4e", 0, 0.3029, 0.25], ["O", "8f", -0.0024, 0.2416, 0.0066], ["O", "8f", 0.0282, -0.0019, 0.3709], ["O", "8f", 0.0713, 0.4198, 0.8878], ["O", "8f", 0.1303, 0.3121, 0.7411], ["O", "8f", 0.1467, 0.3227, 0.1363], ["O", "8f", 0.2113, 0.1219, 0.62], ["O", "8f", 0.2197, 0.5036, 0.0171]], "relaxed_in": "r²SCAN+rVV10", "starting_structure": "a calculated one from the Materials Project"}, "values": {"mean_charges_e": {"Ba": 1.71, "H": 0.62, "C": 1.74, "O": -1.28}, "mean_basin_volumes_Å3": {"Ba": 23.7, "H": 1.8, "C": 5.1, "O": 16.5}}, "ground_state": {"method": "r²SCAN+rVV10", "program": "our DFT code", "energy_above_hull_meV_per_atom": 24, "magnetic_order": "none"}, "run_times": {"this_property": ["Our DFT code, r²SCAN+rVV10 single point with Bader charges (70 atoms, 64 k-points): 41 s on 16 vCPUs (AMD EPYC)."]}}